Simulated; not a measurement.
{"material": "amorphous SiO₂/largely crystalline HfO₂ with an oxide layer of 75% Sc and 25% Ti", "family": "dipole layers between amorphous silica and largely crystalline hafnia", "design": {"dopant": "Ti", "codopant": "Sc", "share": 75}, "added_cations_1e14_per_cm2": {"Sc": 5.44, "Ti": 1.81}, "method": "Learned potentials made this structure. NEP89 quenched the two films, and PET-MAD relaxed them, and then, with every mass set to 25 u, melted the middle of the stack at 5000 K, held it at 3200 K for 4.5 ps, cooled it to 1400 K in 9 ps and then to 100 K, and relaxed it. r²SCAN at 500 eV (PAW, Γ point, dipole correction) then relaxed it for up to 12 steps, towards 0.12 eV/Å. Atoms tagged 0 stayed where the potentials put them, and those tagged 2 moved as one body. The undoped stacks' and crystalline oxides' values were calculated beforehand in the DFT code, with the same PAW files. A threshold shift is the vacuum step of a blank, which is the same stack with a layer of HfO₂, less this stack's.", "check_against_measurements": "This method missed its check: for six elements, differences between mean shifts were 0.32 V off, where 0.25 was allowed and predicting no change gives 0.44. That supports a large change's direction, and not its size. The other quantities are unchecked. Measured with Sc alone, in other stacks: −0.05 V for a whole film of its oxide, with fixed charge taken out (Adachi et al., ECS Transactions 11(4), 157, 2007). Measured with Ti alone, in other stacks: about +0.25 V for 1 nm of its oxide (Maeng et al., Applied Physics Letters 96, 082905, 2010).", "limits": "There is no silicon channel, gate metal or fixed charge, and the layer was put at the interface by hand. The potentials have no explicit long-range electrostatics. PET-MAD's energies favour large dipoles more than r²SCAN's do, so it probably exaggerates differences between layers. The slab's free faces can set its gap. The melt's height is fixed by an assumed volume for each oxide, which the added thickness mostly repeats.", "note": "This is one small glass. Its step scatters from glass to glass by 0.6 to 1.2 V, depending on the layer, so only the mean of many is a prediction. A state's shares are as the DFT code divides it among the atoms, and another division would give other shares.", "zero_of_the_shifts": "The blank only adds HfO₂ to HfO₂, which should shift nothing, yet its vacuum step lies 0.26 ± 0.05 V from that of the stack with no layer, for an unknown cause. So the zero of these shifts is unsure by about that much, and those from the blank were mostly more negative than the measured ones. This layer's mean shift is negative from the blank and positive from the stack with no layer, so the calculation doesn't show which way it moves a threshold.", "threshold_shift_of_all_cells_V": {"mean": -0.134, "standard_error": 0.06, "cells": 128, "mean_from_the_stack_with_no_layer": 0.131}, "r2SCAN": {"vacuum_step_hafnia_less_silica_eV": -2.272, "slab_gap_eV": 3.675, "highest_filled_state_shares": {"Si": 0.02, "O": 0.94, "Hf": 0.01, "Sc": 0.01, "Ti": 0.02}, "lowest_empty_state_shares": {"Si": 0.02, "O": 0.2, "Hf": 0.0, "Sc": 0.05, "Ti": 0.73}, "threshold_shift_V": 0.439, "largest_force_left_eV_per_angstrom": 0.085, "dopants": {"Sc": {"effective_coordination_number": 4.6, "oxygen_bond_angstrom": 2.058, "share_of_its_oxygens_on_Si": 0.48, "share_of_its_oxygens_on_Hf": 0.38}, "Ti": {"effective_coordination_number": 4.42, "oxygen_bond_angstrom": 1.876, "share_of_its_oxygens_on_Si": 0.5, "share_of_its_oxygens_on_Hf": 0.0}}, "Si_O_Si_bridges": 42, "oxygens_on_one_Si": 12, "O_O_bonds": 0}, "structure_from_the_learned_potentials": {"cell_angstrom": [10.5, 10.5, 29.0], "elements": "Si O O O O Si O Si O O O O O O O O Si O O O O Si Si O Si Si Si Si O O O O O O O O O Si O O O Si Si O O O Si O Si Si Si Si O O Si O O O O O O O Si Si O O Si Si O Si O O Hf O O O Hf O O Hf O Hf Hf Hf O O O Hf Hf Hf O O O O O O O O O O O Hf O Hf Hf O O O Hf Hf O Hf O Hf O O O O O Hf Hf O O O O O Hf O O O O Hf Hf O Hf O O O O O O O Hf Hf Sc Sc O Sc O O O Sc Sc Ti O O O O O O Ti Sc O O O", "tags": "111110011001101000000000011101110111111111001001100110110110101100000001212111111121211212121212122122221121111111212222212221112212211122221222111111111111111111111", "positions_angstrom": [[0.946, 10.284, 11.727], [5.622, 6.443, 11.606], [0.061, 9.0, 12.171], [2.716, 7.126, 11.795], [4.131, 0.085, 10.531], [8.188, 0.898, 6.902], [1.486, 5.811, 5.253], [4.457, 1.078, 11.82], [7.992, 10.013, 12.834], [5.612, 6.841, 7.249], [10.018, 4.666, 8.512], [6.152, 3.934, 11.389], [0.174, 6.028, 12.129], [2.063, 1.444, 7.873], [8.793, 9.247, 10.356], [3.98, 1.221, 5.924], [5.26, 0.381, 6.495], [0.76, 6.857, 7.568], [5.217, 0.581, 8.095], [10.128, 4.132, 6.006], [8.543, 2.496, 7.228], [6.962, 6.324, 8.048], [1.515, 7.2, 6.162], [6.756, 0.891, 6.09], [4.861, 9.972, 9.204], [1.698, 5.931, 11.478], [10.002, 2.149, 10.8], [7.036, 2.66, 11.781], [9.312, 0.175, 5.928], [3.327, 2.281, 11.737], [8.211, 5.393, 11.228], [2.433, 4.67, 12.21], [3.102, 7.544, 6.376], [10.197, 0.914, 11.863], [8.477, 7.601, 12.389], [4.629, 0.691, 13.416], [6.248, 9.364, 9.787], [0.544, 2.137, 14.934], [1.402, 10.393, 10.159], [10.315, 1.698, 9.277], [6.454, 5.5, 9.316], [8.383, 6.931, 15.031], [1.259, 4.335, 5.966], [4.125, 8.691, 8.511], [1.51, 5.736, 9.869], [7.865, 5.227, 7.182], [2.407, 1.551, 6.243], [9.836, 7.541, 15.219], [9.094, 6.13, 12.338], [0.943, 5.465, 8.389], [9.067, 4.085, 7.261], [7.711, 9.17, 9.179], [8.559, 5.676, 13.86], [0.387, 9.993, 7.792], [8.947, 9.053, 11.939], [8.766, 0.868, 18.116], [1.448, 0.438, 5.547], [6.021, 1.467, 11.442], [1.575, 2.678, 13.775], [7.754, 7.709, 8.481], [0.716, 3.115, 11.274], [8.077, 10.421, 8.247], [6.591, 5.397, 10.909], [2.039, 3.109, 12.273], [0.643, 8.482, 5.609], [5.111, 9.277, 6.17], [0.287, 9.986, 6.169], [4.492, 8.036, 7.054], [2.027, 2.975, 5.509], [0.948, 0.635, 8.793], [1.867, 4.512, 7.469], [9.606, 2.951, 14.896], [8.512, 9.681, 22.209], [4.931, 9.632, 15.494], [4.631, 9.674, 23.695], [6.935, 2.945, 16.398], [10.104, 0.974, 19.674], [8.846, 8.053, 18.084], [7.176, 0.45, 15.073], [2.262, 6.121, 18.292], [2.458, 6.488, 16.29], [4.979, 7.894, 19.599], [0.677, 0.919, 23.306], [2.361, 9.518, 18.236], [7.397, 0.932, 21.925], [8.782, 6.284, 19.997], [3.682, 4.539, 18.036], [5.929, 0.927, 23.319], [7.705, 6.344, 18.231], [3.269, 6.165, 22.214], [3.581, 9.58, 20.052], [1.822, 9.667, 23.733], [6.045, 2.803, 19.454], [4.632, 6.168, 23.696], [3.568, 6.218, 20.061], [1.824, 6.164, 23.733], [2.835, 8.19, 14.364], [7.077, 6.18, 23.747], [1.827, 2.665, 23.732], [0.812, 2.486, 19.339], [4.682, 4.424, 21.731], [0.68, 7.917, 23.31], [4.678, 0.922, 21.734], [0.679, 4.417, 23.309], [2.523, 2.788, 17.696], [3.957, 2.346, 16.358], [4.634, 2.676, 23.688], [6.145, 0.759, 17.932], [7.606, 2.559, 18.246], [10.21, 7.914, 19.587], [8.622, 4.374, 18.216], [4.757, 0.925, 19.603], [7.482, 2.729, 13.358], [10.254, 4.343, 19.501], [9.924, 0.931, 21.722], [3.589, 2.686, 20.08], [9.929, 7.926, 21.726], [4.682, 7.916, 21.737], [9.882, 9.68, 23.68], [5.928, 4.427, 23.321], [8.515, 6.18, 22.214], [0.787, 6.155, 19.826], [7.4, 7.928, 21.929], [7.077, 2.678, 23.741], [7.074, 9.678, 23.738], [8.766, 9.649, 20.104], [4.773, 4.398, 19.676], [6.064, 9.692, 19.916], [2.151, 0.917, 21.918], [9.883, 6.175, 23.688], [8.81, 2.643, 20.085], [8.513, 2.681, 22.21], [3.268, 9.668, 22.216], [3.709, 7.939, 18.03], [7.479, 9.666, 18.499], [1.112, 4.508, 17.967], [9.926, 4.429, 21.725], [2.155, 7.915, 21.924], [7.399, 4.434, 21.93], [2.151, 4.416, 21.919], [3.178, 0.881, 18.328], [9.885, 2.677, 23.682], [5.93, 7.924, 23.323], [3.267, 2.668, 22.211], [5.524, 1.303, 16.008], [8.71, 1.026, 13.958], [7.22, 8.039, 14.831], [4.141, 7.504, 15.737], [2.169, 10.474, 12.69], [0.03, 0.636, 14.619], [1.046, 7.848, 17.961], [1.204, 7.926, 15.682], [3.083, 10.162, 14.405], [6.31, 9.492, 14.154], [1.198, 2.25, 16.379], [6.37, 7.997, 18.014], [8.452, 2.57, 10.943], [2.063, 9.718, 16.283], [5.23, 8.742, 12.885], [0.779, 9.826, 19.495], [4.363, 7.153, 12.741], [7.946, 3.947, 14.983], [6.078, 5.941, 19.384], [4.779, 6.368, 14.303], [7.835, 5.888, 16.191]]}, "structure_after_r2SCAN": {"cell_angstrom": [10.5, 10.5, 29.0], "elements": "Si O O O O Si O Si O O O O O O O O Si O O O O Si Si O Si Si Si Si O O O O O O O O O Si O O O Si Si O O O Si O Si Si Si Si O O Si O O O O O O O Si Si O O Si Si O Si O O Hf O O O Hf O O Hf O Hf Hf Hf O O O Hf Hf Hf O O O O O O O O O O O Hf O Hf Hf O O O Hf Hf O Hf O Hf O O O O O Hf Hf O O O O O Hf O O O O Hf Hf O Hf O O O O O O O Hf Hf Sc Sc O Sc O O O Sc Sc Ti O O O O O O Ti Sc O O O", "tags": "111110011001101000000000011101110111111111001001100110110110101100000001212111111121211212121212122122221121111111212222212221112212211122221222111111111111111111111", "positions_angstrom": [[1.045, 10.275, 11.719], [5.789, 6.544, 11.531], [0.163, 8.974, 12.102], [2.85, 7.112, 11.714], [4.165, 0.082, 10.543], [8.188, 0.898, 6.902], [1.486, 5.811, 5.253], [4.54, 1.106, 11.784], [8.112, 9.934, 12.758], [5.612, 6.841, 7.249], [10.018, 4.666, 8.512], [6.254, 3.999, 11.501], [0.294, 6.025, 12.036], [2.063, 1.444, 7.873], [8.861, 9.218, 10.29], [3.98, 1.221, 5.924], [5.26, 0.381, 6.495], [0.76, 6.857, 7.568], [5.217, 0.581, 8.095], [10.128, 4.132, 6.006], [8.543, 2.496, 7.228], [6.962, 6.324, 8.048], [1.515, 7.2, 6.162], [6.756, 0.891, 6.09], [4.861, 9.972, 9.204], [1.825, 5.922, 11.42], [10.069, 2.15, 10.814], [7.099, 2.667, 11.783], [9.312, 0.175, 5.928], [3.397, 2.289, 11.685], [8.321, 5.392, 11.076], [2.518, 4.67, 12.202], [3.102, 7.544, 6.376], [10.278, 0.906, 11.878], [8.597, 7.539, 12.321], [4.751, 0.768, 13.379], [6.259, 9.368, 9.786], [0.704, 2.018, 14.896], [1.458, 10.416, 10.149], [10.321, 1.692, 9.289], [6.452, 5.446, 9.286], [8.647, 6.772, 14.921], [1.259, 4.335, 5.966], [4.125, 8.691, 8.511], [1.609, 5.705, 9.828], [7.865, 5.227, 7.182], [2.407, 1.551, 6.243], [10.115, 7.331, 15.111], [9.216, 6.073, 12.208], [0.943, 5.465, 8.389], [9.067, 4.085, 7.261], [7.716, 9.169, 9.167], [8.73, 5.558, 13.723], [0.387, 9.993, 7.792], [9.061, 8.984, 11.85], [9.11, 0.682, 17.94], [1.448, 0.438, 5.547], [6.082, 1.511, 11.35], [1.701, 2.636, 13.753], [7.754, 7.709, 8.481], [0.781, 3.112, 11.284], [8.077, 10.421, 8.247], [6.68, 5.411, 10.869], [2.128, 3.109, 12.256], [0.643, 8.482, 5.609], [5.111, 9.277, 6.17], [0.287, 9.986, 6.169], [4.492, 8.036, 7.054], [2.027, 2.975, 5.509], [0.948, 0.635, 8.793], [1.867, 4.512, 7.469], [9.771, 2.847, 14.846], [8.917, 9.486, 22.04], [5.198, 9.525, 15.42], [5.036, 9.479, 23.526], [7.127, 2.831, 16.315], [10.456, 0.789, 19.493], [9.2, 7.847, 17.932], [7.421, 0.312, 14.992], [2.608, 5.921, 18.12], [2.773, 6.325, 16.134], [5.342, 7.701, 19.429], [1.082, 0.725, 23.136], [2.72, 9.334, 18.086], [7.802, 0.737, 21.756], [9.16, 6.076, 19.848], [4.009, 4.331, 17.874], [6.333, 0.732, 23.15], [8.057, 6.143, 18.107], [3.674, 5.97, 22.045], [3.958, 9.376, 19.885], [2.227, 9.472, 23.564], [6.405, 2.616, 19.31], [5.036, 5.974, 23.527], [3.935, 6.025, 19.895], [2.228, 5.97, 23.564], [3.126, 8.049, 14.228], [7.481, 5.986, 23.578], [2.231, 2.471, 23.563], [1.173, 2.305, 19.213], [5.086, 4.23, 21.562], [1.084, 7.723, 23.141], [5.082, 0.727, 21.564], [1.083, 4.222, 23.14], [2.816, 2.598, 17.535], [4.133, 2.161, 16.132], [5.039, 2.482, 23.519], [6.478, 0.59, 17.774], [7.941, 2.366, 18.078], [10.575, 7.734, 19.416], [8.971, 4.18, 18.049], [5.128, 0.742, 19.427], [7.552, 2.632, 13.357], [10.603, 4.158, 19.337], [10.329, 0.737, 21.553], [3.955, 2.495, 19.927], [10.333, 7.731, 21.557], [5.086, 7.722, 21.568], [10.286, 9.486, 23.511], [6.333, 4.232, 23.152], [8.919, 5.986, 22.045], [1.15, 5.969, 19.661], [7.804, 7.734, 21.76], [7.482, 2.483, 23.572], [7.479, 9.484, 23.569], [9.134, 9.464, 19.928], [5.119, 4.201, 19.503], [6.438, 9.507, 19.747], [2.555, 0.722, 21.748], [10.287, 5.98, 23.518], [9.171, 2.447, 19.919], [8.917, 2.487, 22.041], [3.672, 9.473, 22.047], [4.067, 7.75, 17.864], [7.831, 9.483, 18.318], [1.434, 4.328, 17.797], [10.331, 4.234, 21.556], [2.56, 7.721, 21.755], [7.804, 4.239, 21.761], [2.556, 4.222, 21.75], [3.54, 0.696, 18.175], [10.29, 2.482, 23.513], [6.335, 7.73, 23.154], [3.672, 2.474, 22.042], [5.765, 1.19, 15.836], [8.897, 0.97, 13.834], [7.495, 7.898, 14.786], [4.449, 7.403, 15.633], [2.266, 10.434, 12.691], [0.16, 0.534, 14.566], [1.403, 7.668, 17.814], [1.502, 7.749, 15.541], [3.37, 10.043, 14.288], [6.607, 9.337, 14.083], [1.373, 2.048, 16.339], [6.727, 7.8, 17.87], [8.528, 2.588, 10.976], [2.373, 9.538, 16.148], [5.353, 8.778, 12.878], [1.142, 9.647, 19.336], [4.493, 7.163, 12.692], [8.116, 3.853, 14.903], [6.432, 5.736, 19.228], [5.046, 6.295, 14.176], [8.098, 5.724, 16.073]]}, "run_times": ["melt and quench of 2 cells with the learned potential PET-MAD, 64 runs (165 atoms): 2,443 to 5,454 s each on 4 vCPUs (AMD EPYC, Intel Xeon).", "r²SCAN relaxation, 128 runs (165 atoms): 82 to 1,142 s each on 16 vCPUs (AMD EPYC, Intel Xeon).", "HSE06 single point, 4 runs (165 atoms): 401 to 666 s each on 16 vCPUs (AMD EPYC)."]}